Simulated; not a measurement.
{"material": "amorphous SiO₂/largely crystalline HfO₂ with an oxide layer of Po", "family": "dipole layers between amorphous silica and largely crystalline hafnia", "design": {"dopant": "Po", "codopant": null, "share": 50}, "added_cations_1e14_per_cm2": {"Po": 7.26}, "method": "Learned potentials made this structure. NEP89 quenched the two films, and PET-MAD relaxed them, and then, with every mass set to 25 u, melted the middle of the stack at 5000 K, held it at 3200 K for 4.5 ps, cooled it to 1400 K in 9 ps and then to 100 K, and relaxed it. r²SCAN at 500 eV (PAW, Γ point, dipole correction) then relaxed it for up to 12 steps, towards 0.12 eV/Å. Atoms tagged 0 stayed where the potentials put them, and those tagged 2 moved as one body. The undoped stacks' and crystalline oxides' values were calculated beforehand in the DFT code, with the same PAW files. A threshold shift is the vacuum step of a blank, which is the same stack with a layer of HfO₂, less this stack's.", "check_against_measurements": "This method missed its check: for six elements, differences between mean shifts were 0.32 V off, where 0.25 was allowed and predicting no change gives 0.44. That supports a large change's direction, and not its size. The other quantities are unchecked. No measured shift was compared for Po.", "limits": "There is no silicon channel, gate metal or fixed charge, and the layer was put at the interface by hand. The potentials have no explicit long-range electrostatics. PET-MAD's energies favour large dipoles more than r²SCAN's do, so it probably exaggerates differences between layers. The slab's free faces can set its gap. The melt's height is fixed by an assumed volume for each oxide, which the added thickness mostly repeats.", "note": "This is one small glass. Its step scatters from glass to glass by 0.6 to 1.2 V, depending on the layer, so only the mean of many is a prediction. A state's shares are as the DFT code divides it among the atoms, and another division would give other shares.", "zero_of_the_shifts": "The blank only adds HfO₂ to HfO₂, which should shift nothing, yet its vacuum step lies 0.26 ± 0.05 V from that of the stack with no layer, for an unknown cause. So the zero of these shifts is unsure by about that much, and those from the blank were mostly more negative than the measured ones.", "threshold_shift_of_all_cells_V": {"mean": -0.785, "standard_error": 0.059, "cells": 126, "mean_from_the_stack_with_no_layer": -0.517}, "r2SCAN": {"vacuum_step_hafnia_less_silica_eV": -0.83, "slab_gap_eV": 2.906, "highest_filled_state_shares": {"O": 0.86, "Si": 0.0, "Hf": 0.04, "Po": 0.09}, "lowest_empty_state_shares": {"O": 0.44, "Si": 0.02, "Hf": 0.0, "Po": 0.53}, "threshold_shift_V": 0.033, "largest_force_left_eV_per_angstrom": 0.189, "dopants": {"Po": {"effective_coordination_number": 3.98, "oxygen_bond_angstrom": 2.094, "share_of_its_oxygens_on_Si": 0.53, "share_of_its_oxygens_on_Hf": 0.43}}, "Si_O_Si_bridges": 38, "oxygens_on_one_Si": 20, "O_O_bonds": 0}, "structure_from_the_learned_potentials": {"cell_angstrom": [10.5, 10.5, 30.0], "elements": "O Si O O Si O O O Si O O O Si Si O O Si O O Si Si Si O O O O O O O Si Si O O Si O Si Si O Si O O O O O O O Si O O Si O Si O Si O Si O O O Si O O O Si O O Si Si O O O O O O Hf O O Hf O Hf O Hf O O Hf O O O O O O Hf O O Hf Hf O O Hf O Hf O O O O O O Hf Hf Hf O Hf O Hf Hf O Hf O O O O Hf O O O Hf Hf O O Hf O O O Hf O O Hf O O O Hf O O O Po O O O Po O Po O O O Po Po O O Po O O O Po O O O O Po", "tags": "111010011110011110000000011011011100110100001000111110100110100100001011222122221211212122112121111122112111112221121122112212211222121112221221111111111111111111111111", "positions_angstrom": [[8.516, 9.525, 13.784], [1.764, 8.299, 16.965], [5.973, 6.152, 9.302], [5.727, 4.44, 7.536], [4.486, 8.705, 13.772], [9.86, 3.636, 6.136], [4.069, 10.345, 7.875], [7.25, 7.914, 10.582], [9.421, 9.691, 12.413], [6.82, 3.771, 9.834], [5.501, 8.898, 12.502], [3.89, 1.062, 5.532], [5.192, 7.603, 6.32], [6.15, 2.441, 10.447], [1.114, 4.459, 9.954], [3.208, 5.826, 9.4], [1.58, 5.943, 9.493], [2.062, 2.992, 5.885], [9.553, 6.292, 6.294], [6.739, 4.906, 8.694], [4.602, 10.347, 6.33], [10.162, 10.208, 6.762], [0.714, 2.523, 8.073], [4.682, 3.587, 5.448], [3.867, 2.398, 7.791], [6.138, 6.093, 14.899], [0.82, 8.3, 18.278], [0.279, 1.008, 5.965], [8.932, 1.973, 9.752], [8.372, 8.594, 9.63], [3.622, 2.554, 6.171], [1.176, 7.045, 10.639], [4.943, 2.889, 11.44], [5.866, 7.775, 11.375], [6.201, 0.14, 6.497], [4.479, 6.776, 9.164], [0.423, 7.086, 12.093], [0.723, 1.669, 10.474], [4.22, 1.172, 8.817], [3.189, 1.21, 10.023], [7.399, 4.626, 5.56], [4.439, 8.884, 5.622], [8.222, 4.952, 8.007], [5.248, 6.187, 5.526], [5.741, 1.399, 9.295], [1.017, 6.368, 8.002], [5.783, 4.693, 5.944], [9.318, 7.638, 8.63], [5.48, 2.564, 18.6], [5.248, 5.98, 13.567], [0.16, 8.616, 12.595], [1.251, 2.956, 17.023], [1.282, 6.969, 16.106], [8.778, 4.847, 6.461], [8.865, 3.393, 12.038], [7.301, 9.563, 7.0], [8.658, 9.953, 6.221], [9.553, 0.828, 12.319], [5.277, 8.904, 15.128], [10.303, 7.266, 7.386], [7.164, 1.619, 11.453], [10.142, 0.188, 8.316], [4.367, 7.405, 7.691], [8.776, 1.922, 11.392], [7.586, 9.566, 8.603], [0.325, 8.695, 6.732], [10.347, 1.604, 9.084], [0.586, 2.57, 6.457], [4.611, 4.479, 13.604], [6.732, 8.081, 6.598], [9.131, 9.415, 10.804], [4.578, 7.848, 10.372], [8.791, 9.441, 22.537], [5.292, 6.718, 22.736], [1.792, 8.192, 24.122], [5.346, 10.472, 18.829], [3.534, 1.797, 24.546], [0.038, 0.356, 23.016], [5.285, 4.189, 22.54], [0.038, 5.605, 23.023], [8.945, 5.335, 19.095], [5.294, 8.192, 24.127], [3.576, 5.24, 20.877], [0.024, 2.788, 20.68], [7.04, 0.354, 23.023], [1.84, 0.61, 18.918], [7.037, 1.794, 24.551], [0.19, 1.739, 16.938], [0.042, 9.488, 24.489], [1.79, 6.718, 22.734], [4.034, 0.219, 16.709], [8.75, 9.189, 20.398], [1.788, 1.468, 22.73], [1.427, 9.581, 16.058], [8.786, 2.941, 24.127], [5.223, 3.888, 20.368], [3.747, 7.937, 20.336], [7.553, 8.502, 16.431], [8.772, 3.897, 20.463], [5.657, 7.882, 18.499], [1.786, 2.94, 24.124], [7.045, 9.488, 24.5], [5.336, 5.32, 18.949], [4.082, 1.901, 14.282], [3.541, 7.048, 24.546], [3.628, 0.084, 20.851], [8.659, 2.616, 18.821], [7.189, 6.511, 19.157], [10.399, 1.524, 19.069], [3.741, 6.583, 18.827], [0.038, 1.793, 24.547], [3.539, 5.605, 23.021], [8.79, 6.719, 22.735], [3.746, 1.408, 18.559], [1.773, 4.17, 20.37], [8.788, 1.471, 22.734], [10.438, 6.7, 19.337], [10.43, 8.02, 20.81], [3.544, 9.49, 24.498], [0.043, 7.046, 24.55], [1.135, 3.383, 12.744], [7.093, 1.361, 19.136], [5.297, 9.439, 22.541], [5.29, 1.467, 22.737], [7.044, 5.3, 20.863], [8.792, 8.192, 24.124], [7.039, 5.604, 23.024], [6.975, 0.482, 16.771], [0.083, 5.332, 20.946], [3.539, 0.354, 23.02], [7.029, 4.236, 24.501], [1.796, 9.439, 22.537], [1.04, 4.114, 15.884], [5.286, 2.942, 24.126], [7.06, 0.106, 20.819], [8.739, 7.821, 18.89], [5.346, 9.14, 20.428], [8.78, 4.191, 22.543], [7.043, 7.044, 24.552], [1.786, 4.189, 22.54], [5.631, 9.305, 16.99], [0.031, 4.236, 24.497], [3.534, 4.239, 24.498], [7.017, 8.035, 20.701], [2.444, 5.552, 15.272], [4.013, 7.091, 13.714], [3.393, 2.849, 20.022], [6.964, 2.76, 20.662], [8.64, 10.028, 15.932], [5.989, 6.347, 12.186], [10.048, 4.55, 13.248], [1.148, 6.182, 13.257], [1.842, 5.87, 19.086], [7.382, 5.735, 17.234], [5.713, 2.657, 13.495], [2.672, 0.592, 15.226], [6.975, 3.418, 15.064], [0.043, 0.124, 20.816], [5.987, 4.667, 16.408], [3.671, 5.526, 16.892], [8.837, 0.089, 18.861], [1.031, 3.412, 18.562], [1.818, 9.455, 20.306], [2.799, 2.406, 16.98], [3.299, 8.155, 17.472], [9.574, 6.126, 11.957], [3.202, 9.678, 13.772], [2.224, 2.936, 10.938]]}, "structure_after_r2SCAN": {"cell_angstrom": [10.5, 10.5, 30.0], "elements": "O Si O O Si O O O Si O O O Si Si O O Si O O Si Si Si O O O O O O O Si Si O O Si O Si Si O Si O O O O O O O Si O O Si O Si O Si O Si O O O Si O O O Si O O Si Si O O O O O O Hf O O Hf O Hf O Hf O O Hf O O O O O O Hf O O Hf Hf O O Hf O Hf O O O O O O Hf Hf Hf O Hf O Hf Hf O Hf O O O O Hf O O O Hf Hf O O Hf O O O Hf O O Hf O O O Hf O O O Po O O O Po O Po O O O Po Po O O Po O O O Po O O O O Po", "tags": "111010011110011110000000011011011100110100001000111110100110100100001011222122221211212122112121111122112111112221121122112212211222121112221221111111111111111111111111", "positions_angstrom": [[8.687, 9.569, 13.798], [2.253, 8.747, 16.791], [5.947, 6.118, 9.328], [5.727, 4.44, 7.536], [4.77, 9.221, 13.571], [9.86, 3.636, 6.136], [4.069, 10.345, 7.875], [7.307, 7.866, 10.461], [9.514, 9.723, 12.393], [6.844, 3.766, 9.825], [5.692, 9.22, 12.223], [3.89, 1.062, 5.532], [5.192, 7.603, 6.32], [6.122, 2.464, 10.447], [1.108, 4.482, 9.951], [3.215, 5.821, 9.407], [1.585, 5.952, 9.486], [2.062, 2.992, 5.885], [9.553, 6.292, 6.294], [6.739, 4.906, 8.694], [4.602, 10.347, 6.33], [10.162, 10.208, 6.762], [0.714, 2.523, 8.073], [4.682, 3.587, 5.448], [3.867, 2.398, 7.791], [6.221, 6.532, 14.962], [1.418, 8.782, 18.18], [0.279, 1.008, 5.965], [8.93, 1.98, 9.753], [8.423, 8.62, 9.605], [3.622, 2.554, 6.171], [1.214, 7.063, 10.626], [4.887, 2.968, 11.365], [5.939, 7.931, 11.268], [6.201, 0.14, 6.497], [4.479, 6.776, 9.164], [0.531, 7.112, 12.112], [0.733, 1.69, 10.459], [4.22, 1.172, 8.817], [3.183, 1.193, 10.012], [7.399, 4.626, 5.56], [4.439, 8.884, 5.622], [8.222, 4.952, 8.007], [5.248, 6.187, 5.526], [5.742, 1.383, 9.323], [1.017, 6.368, 8.002], [5.783, 4.693, 5.944], [9.318, 7.638, 8.63], [5.954, 2.89, 18.424], [5.354, 6.439, 13.622], [0.27, 8.659, 12.551], [1.731, 3.324, 16.872], [1.606, 7.397, 16.082], [8.778, 4.847, 6.461], [9.043, 3.438, 12.064], [7.301, 9.563, 7.0], [8.658, 9.953, 6.221], [9.592, 0.862, 12.285], [5.648, 9.444, 14.867], [10.303, 7.266, 7.386], [7.18, 1.771, 11.522], [10.142, 0.188, 8.316], [4.367, 7.405, 7.691], [8.818, 1.986, 11.398], [7.586, 9.566, 8.603], [0.325, 8.695, 6.732], [10.347, 1.604, 9.084], [0.586, 2.57, 6.457], [4.666, 4.945, 13.646], [6.732, 8.081, 6.598], [9.157, 9.416, 10.807], [4.6, 7.892, 10.334], [9.292, 9.823, 22.309], [5.792, 7.1, 22.508], [2.293, 8.574, 23.894], [5.824, 10.771, 18.602], [4.034, 2.178, 24.317], [0.539, 0.738, 22.787], [5.785, 4.57, 22.311], [0.539, 5.986, 22.794], [9.451, 5.7, 18.869], [5.794, 8.573, 23.898], [4.083, 5.658, 20.618], [0.522, 3.143, 20.486], [7.54, 0.736, 22.795], [2.308, 0.989, 18.723], [7.538, 2.176, 24.323], [0.723, 2.076, 16.73], [0.542, 9.869, 24.261], [2.29, 7.099, 22.506], [4.402, 0.605, 16.604], [9.251, 9.563, 20.171], [2.289, 1.85, 22.502], [1.96, 9.989, 15.827], [9.286, 3.322, 23.898], [5.744, 4.232, 20.178], [4.123, 8.363, 20.105], [7.744, 8.721, 16.425], [9.273, 4.256, 20.241], [6.024, 8.151, 18.369], [2.287, 3.322, 23.895], [7.545, 9.869, 24.271], [5.834, 5.613, 18.723], [4.896, 2.202, 14.424], [4.042, 7.43, 24.317], [4.17, 0.496, 20.582], [9.154, 2.956, 18.61], [7.696, 6.873, 18.908], [10.884, 1.854, 18.872], [4.236, 6.871, 18.682], [0.539, 2.175, 24.319], [4.04, 5.986, 22.792], [9.291, 7.1, 22.507], [4.213, 1.736, 18.476], [2.243, 4.528, 20.168], [9.289, 1.853, 22.505], [10.941, 7.061, 19.121], [10.961, 8.398, 20.581], [4.044, 9.872, 24.269], [0.543, 7.427, 24.322], [1.32, 3.4, 12.737], [7.582, 1.702, 18.895], [5.797, 9.82, 22.312], [5.79, 1.849, 22.509], [7.535, 5.668, 20.618], [9.293, 8.573, 23.895], [7.539, 5.985, 22.796], [7.384, 0.805, 16.553], [0.568, 5.709, 20.717], [4.039, 0.736, 22.792], [7.53, 4.618, 24.272], [2.296, 9.821, 22.308], [1.442, 4.46, 15.717], [5.786, 3.324, 23.897], [7.554, 0.463, 20.571], [9.27, 8.191, 18.641], [5.817, 9.49, 20.222], [9.281, 4.572, 22.314], [7.544, 7.426, 24.323], [2.287, 4.571, 22.312], [5.853, 9.569, 16.814], [0.532, 4.618, 24.268], [4.035, 4.621, 24.269], [7.519, 8.401, 20.442], [2.741, 5.983, 15.217], [4.2, 7.628, 13.67], [3.876, 3.243, 19.862], [7.474, 3.118, 20.437], [8.908, 10.161, 15.883], [6.098, 6.609, 12.22], [10.233, 4.556, 13.294], [1.321, 6.238, 13.261], [2.303, 6.225, 18.874], [7.813, 5.993, 17.026], [6.02, 3.311, 13.315], [3.132, 1.091, 15.109], [7.39, 3.976, 14.793], [0.458, 0.485, 20.581], [6.347, 4.968, 16.309], [4.042, 5.849, 16.788], [9.316, 0.414, 18.571], [1.456, 3.802, 18.382], [2.286, 9.792, 20.107], [3.292, 2.844, 16.846], [3.823, 8.515, 17.178], [9.695, 6.126, 12.061], [3.566, 10.287, 13.537], [2.256, 2.95, 10.856]]}, "run_times": ["melt and quench of 2 cells with the learned potential PET-MAD, 64 runs (168 atoms): 2,073 to 5,626 s each on 4 vCPUs (AMD EPYC, Intel Xeon).", "r²SCAN relaxation, 128 runs (168 atoms): 518 to 2,267 s each on 16 vCPUs (AMD EPYC, Intel Xeon).", "HSE06 single point, 4 runs (168 atoms): 678 to 897 s each on 16 vCPUs (AMD EPYC)."]}